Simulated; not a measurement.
{"film": "amorphous In₂O₃", "defect": "an oxygen vacancy", "method": "Plane-wave PAW DFT in VASP 6.6.1, with the potentials In_d, Ga_d_GW, Zn, O and H, at 450 eV, in a periodic amorphous cell of about 72 metal atoms, made self-consistent at the one k-point (¼, ¼, ¼). Each run begins with a rough one in PBEsol, which in a charged cell gives a BRMIX warning, as it starts from neutral atoms. Every run is a single point at a structure that r²SCAN relaxed in our DFT code, in a cell that a learned potential had quenched. A defect's structure is a minimum from a search about one site. It needn't be the lowest there, nor its charge the stable one. The cell has one defect for about 100 O, and a uniform background cancels any charge. Its O are matched to the perfect film's by the least movement, which also names any vacant site, and a distance from the defect is from the nearest of that site and its H. r²SCAN and LAK are meta-GGAs, and HSE06 is a screened hybrid. A shift is a core electron's binding energy, as XPS sees it, less its element's mean in the perfect cell. An initial-state shift has no hole, and is that of the depth of r²SCAN's 1s level, for the metals too. A shift with the hole comes from the cost in total energy of taking an electron from one atom's O 1s, In 3d, Ga 2p or Zn 2p shell and out of the cell, while the valence electrons relax, without spin, and the atoms and the other core electrons are held. That cost less the 1s level's depth is set against its mean over eight O, or two atoms of that metal, drawn at random from the perfect cell, and the difference is added to the initial-state shift. A defect's cell is aligned with the perfect one on the levels of the half of the atoms that lie furthest from the defect. The atoms described are any hydroxyl's O, the nearest metal to any H on metal and, where electrons are trapped, the nearby metal or pair of metals whose spheres gain most s electrons in r²SCAN. Beside an H, those must also match the metals that hold the electrons in our DFT code. If that leaves no O or no metal, the most changed one is added, which is that within 4 Å whose 1s level the defect moves most, up or down. In, Ga and Zn count as bonded to O within 2.65, 2.35 and 2.5 Å, and to H within 2.45, 2.2 and 2.25, and H to O within 1.3.", "film's_making": "The film is modelled by 7 cubic, periodic and stoichiometric cells of 180 atoms, with no surface and no hydrogen of their own. A learned potential cooled each from a melt, at 30 K/ps from 1,900 to 700 K, at no pressure. Most compositions were cooled more slowly, but those like this one then tend to crystallise. 5 more of this film's cells were dropped for beginning to crystallise. r²SCAN relaxed the cells to zero pressure, though a cube keeps a shear stress of about 1 GPa, and aged them: it put a vacancy (neutral, and +2) or a proton at each O, or a hydride beside each metal atom, relaxed, undid that and relaxed again, and kept any form that was over 0.04 eV lower with no O–O or metal–metal bond. A wider search can still find lower ones. A sputtered or ALD film isn't made so, and its structure may differ.", "known_errors": "An initial-state shift can have the wrong sign beside a defect: in our first 450 or so defects, r²SCAN's hole added 0.4 to 1.0 eV at a hydroxyl, and took 0.3 to 1.0 eV from a metal with trapped electrons, 0.2 ± 0.1 from a hydride's metal and 0.1 ± 0.2 from an O beside a vacancy. Beside a charged defect that was alone, with no free carriers, the shifts would be roughly 0.2 eV higher for each positive charge and lower for each negative one, which can be 100% of them, and that isn't added. The few drawn atoms leave the zero of the shifts with a hole unsure by about 0.04 eV, or 8% of a shift of 0.5 eV. In five defects' cells, a cutoff of 600 eV or four k-points moved r²SCAN's shifts by at most 0.01 eV, or 2% of their mean size. Between gases, such shifts were within about 5% of those of PySCF with all electrons, though each metal had only two or three gases. No larger cell was tried, and no second code has repeated a film.", "lab_check": "Against hydroxyls' measured O 1s shifts in eight crystalline hydroxides and oxyhydroxides, r²SCAN's were 14% (0.16 eV) off on average, mostly too small, which passes our bar of 25%. LAK's and HSE06's were 12% off. In amorphous InGaZnO₄, ZnGa₂O₄ and ZnAl₂O₄, seven separations of O 1s from a metal's line, less the same in that metal's own oxide, were 92% (0.23 eV) off in r²SCAN, which misses that bar, though the sources themselves scatter by 0.1 to 0.3 eV. The shifts of metal–metal bonds in GaSe and InSe had the right sign and were 33% too small, but are too few for a test. No shift at a vacancy or a hydride was checked.", "series": "XPS shifts: oxygen vacancies in amorphous In₂O₃", "cell": {"name": "cell 5, site 128", "atoms_with_no_defect": "In72 O108", "side_Å": 13.43, "film's_density_g/cm³": 6.77}, "charge": "+2", "metals_about_the_vacant_site_in_the_perfect_film": "In3", "atoms_within_4_Å_of_the_defect_or_described_below,_by_their_numbers_in_this_cell,_xyz_in_Å": "the vacant site: 0.00 0.00 0.00; In 44: -0.51 -2.16 0.00; In 14: -1.63 0.51 1.71; O 171: 1.30 1.43 -1.56; O 89: 1.27 -1.95 -1.01; O 161: -1.08 2.23 0.64; O 154: -0.75 -1.47 1.97; In 66: 2.43 -0.23 -1.01; O 138: 2.36 -0.52 1.26; In 6: 0.87 2.84 -0.09; O 153: -2.28 -1.76 -0.89; In 53: 0.97 -0.66 3.16; O 115: -3.27 0.74 0.41; O 85: -0.29 1.10 3.21; O 100: -2.09 0.80 -2.61; In 8: -2.47 2.28 -1.08; In 34: -0.34 1.58 -3.30; O 148: 2.02 2.69 1.64; O 159: -0.73 3.25 -1.93; In 45: -2.17 -1.35 -2.99; O 140: -0.28 -0.93 -3.85", "atoms": [{"line": "O 1s of atom 154", "is": "the most changed O within 4 Å", "neighbours_(and_how_many_O_each_metal_has)": "In at 2.10 Å (4 O), In at 2.17 Å (5 O), In at 2.24 Å (6 O), In at 2.41 Å (5 O)", "from_the_defect_Å": 2.57, "in_the_perfect_film": "In at 2.15 Å (5 O), In at 2.22 Å (6 O), In at 2.23 Å (5 O), In at 2.33 Å (6 O)", "moved_from_there_Å": 0.26, "initial-state_shift_in_r²SCAN_eV": 1.34, "of_which_the_change_from_the_perfect_film_eV": 0.83, "shift_with_the_hole_eV": {"r²SCAN": 1.2, "LAK": 1.25, "HSE06": 1.27}}, {"line": "In 3d of atom 44", "is": "the most changed metal within 4 Å", "neighbours": "O at 2.02, 2.05, 2.06 and 2.10 Å; nearest metal In at 3.20 Å", "from_the_defect_Å": 2.22, "in_the_perfect_film": "O at 2.06, 2.09, 2.11, 2.20 and 2.23 Å; nearest metal In at 3.10 Å", "moved_from_there_Å": 0.18, "initial-state_shift_in_r²SCAN_eV": 0.6, "of_which_the_change_from_the_perfect_film_eV": 0.57, "shift_with_the_hole_eV": {"r²SCAN": 0.59, "LAK": 0.58, "HSE06": 0.68}}], "other_atoms_within_4_Å": {"columns": "the atom (and its neighbours), its distance from the defect in Å, its initial-state shift in r²SCAN, and the change in that from the perfect film, in eV", "rows": ["In 14 (5 O, was 6 O) 2.42 0.43 0.55", "O 171 (In4) 2.49 0.11 0.16", "O 89 (In3, was In4) 2.54 0.35 0.27", "O 161 (In4) 2.56 0.08 0.35", "In 66 (5 O, was 6 O) 2.64 -0.19 -0.11", "O 138 (In4) 2.73 0.43 0.07", "In 6 (6 O) 2.97 -0.26 -0.09", "O 153 (In3) 3.01 0.22 0.29", "In 53 (6 O) 3.37 0.24 -0.02", "O 115 (In4) 3.38 0.36 0.12", "O 85 (In4) 3.41 0.16 0.11", "O 100 (In3) 3.44 -0.25 -0.02", "In 8 (6 O) 3.53 -0.36 0.00", "In 34 (6 O) 3.68 0.07 -0.06", "O 148 (In3) 3.75 -0.21 -0.07", "O 159 (In4) 3.85 -0.27 -0.01", "In 45 (6 O) 3.94 0.15 -0.09", "O 140 (In4) 3.97 0.01 0.00"]}, "initial-state_shifts_in_r²SCAN_of_the_cell's_107_O": {"mean_change_from_the_perfect_film_of_the_12_within_4_Å_eV": 0.18, "greatest_eV": {"here": 1.34, "at_the_same_sites_in_the_perfect_film": 0.71}, "number_over_+0.8_eV": {"here": 1, "at_the_same_sites_in_the_perfect_film": 0}}, "rough_addition_to_the_shifts_beside_the_defect_if_it_were_alone,_with_no_background_or_free_carriers,_as_a_point_charge_in_the_film's_calculated_static_permittivity_eV": 0.31, "mean_seconds_for_one_hole_on_16_vCPUs,_with_the_last_two_starting_from_r²SCAN's_orbitals": {"the start in PBEsol": 284, "r²SCAN": 472, "LAK": 670, "HSE06": 2658}, "run_times": ["r²SCAN ground state, with core levels and field gradients, in VASP, 2 runs (179 to 180 atoms): 859 to 911 s each on 16 vCPUs (AMD EPYC, Intel Xeon).", "single points with a core hole in r²SCAN, then LAK, then HSE06, in VASP, 2 runs (179 atoms): 3,911 to 4,260 s each on 16 vCPUs (AMD EPYC, Intel Xeon).", "LAK ground state, with core levels and field gradients, in VASP (179 atoms): 1,198 s on 16 vCPUs (Intel Xeon).", "HSE06 ground state, with core levels and field gradients, in VASP (179 atoms): 2,623 s on 16 vCPUs (Intel Xeon)."]}